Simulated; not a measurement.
{"material": "amorphous SiO₂/largely crystalline HfO₂ with an oxide layer of 75% Ba and 25% Ge", "family": "dipole layers between amorphous silica and largely crystalline hafnia", "design": {"dopant": "Ba", "codopant": "Ge", "share": 25}, "added_cations_1e14_per_cm2": {"Ba": 5.44, "Ge": 1.81}, "method": "Learned potentials made this structure. NEP89 quenched the two films, and PET-MAD relaxed them, and then, with every mass set to 25 u, melted the middle of the stack at 5000 K, held it at 3200 K for 4.5 ps, cooled it to 1400 K in 9 ps and then to 100 K, and relaxed it. r²SCAN at 500 eV (PAW, Γ point, dipole correction) then relaxed it for up to 12 steps, towards 0.12 eV/Å. Atoms tagged 0 stayed where the potentials put them, and those tagged 2 moved as one body. The undoped stacks' and crystalline oxides' values were calculated beforehand in the DFT code, with the same PAW files. A threshold shift is the vacuum step of a blank, which is the same stack with a layer of HfO₂, less this stack's.", "check_against_measurements": "This method missed its check: for six elements, differences between mean shifts were 0.32 V off, where 0.25 was allowed and predicting no change gives 0.44. That supports a large change's direction, and not its size. The other quantities are unchecked. No measured shift was compared for Ba. No measured shift was compared for Ge.", "limits": "There is no silicon channel, gate metal or fixed charge, and the layer was put at the interface by hand. The potentials have no explicit long-range electrostatics. PET-MAD's energies favour large dipoles more than r²SCAN's do, so it probably exaggerates differences between layers. The slab's free faces can set its gap. The melt's height is fixed by an assumed volume for each oxide, which the added thickness mostly repeats.", "note": "This is one small glass. Its step scatters from glass to glass by 0.6 to 1.2 V, depending on the layer, so only the mean of many is a prediction. A state's shares are as the DFT code divides it among the atoms, and another division would give other shares.", "zero_of_the_shifts": "The blank only adds HfO₂ to HfO₂, which should shift nothing, yet its vacuum step lies 0.26 ± 0.05 V from that of the stack with no layer, for an unknown cause. So the zero of these shifts is unsure by about that much, and those from the blank were mostly more negative than the measured ones.", "threshold_shift_of_all_cells_V": {"mean": -1.152, "standard_error": 0.093, "cells": 126, "mean_from_the_stack_with_no_layer": -0.889}, "r2SCAN": {"vacuum_step_hafnia_less_silica_eV": 0.495, "slab_gap_eV": 3.825, "highest_filled_state_shares": {"Si": 0.0, "O": 0.94, "Hf": 0.04, "Ba": 0.02, "Ge": 0.0}, "lowest_empty_state_shares": {"Si": 0.12, "O": 0.63, "Hf": 0.09, "Ba": 0.1, "Ge": 0.07}, "threshold_shift_V": -2.035, "largest_force_left_eV_per_angstrom": 0.111, "dopants": {"Ba": {"effective_coordination_number": 5.12, "oxygen_bond_angstrom": 2.662, "share_of_its_oxygens_on_Si": 0.25, "share_of_its_oxygens_on_Hf": 0.71}, "Ge": {"effective_coordination_number": 3.94, "oxygen_bond_angstrom": 1.762, "share_of_its_oxygens_on_Si": 0.25, "share_of_its_oxygens_on_Hf": 0.5}}, "Si_O_Si_bridges": 45, "oxygens_on_one_Si": 6, "O_O_bonds": 0}, "structure_from_the_learned_potentials": {"cell_angstrom": [10.5, 10.5, 30.0], "elements": "Si O Si O O O O Si Si Si O Si Si O O O O O Si O O O Si Si O O Si O O Si Si O Si O O O O O Si O O Si O O O O O Si Si O O O O Si Si O O O O O O Si Si O O O O Si O Si O O O Hf Hf O Hf Hf O Hf Hf O O O O O O O O O Hf Hf Hf O O O O O O O Hf Hf Hf Hf O O O O Hf O O O Hf O O Hf O O O O O Hf O O O O O Hf O O O O Hf O Hf Hf Hf Hf O O O O O Hf O Ba Ba Ba O O O Ba O O Ba O O Ge O O Ge Ba", "tags": "111110010000110110011101010101100001001110000101001011000001110010111011222111211211211111222111121211121212111112122212112122121112111112111221111111111111111111", "positions_angstrom": [[6.39, 6.786, 9.786], [9.744, 7.928, 14.914], [1.773, 4.293, 10.668], [4.658, 10.25, 14.115], [7.214, 0.334, 9.987], [4.228, 0.771, 6.108], [3.615, 0.023, 8.463], [9.87, 5.716, 9.938], [8.544, 1.323, 6.224], [1.654, 8.799, 6.728], [7.317, 7.693, 6.205], [6.32, 3.353, 6.26], [6.771, 5.376, 12.498], [7.063, 2.965, 10.203], [10.498, 6.438, 8.649], [6.379, 5.622, 10.909], [8.918, 4.491, 9.64], [3.289, 8.769, 6.559], [4.272, 9.977, 7.078], [7.022, 8.074, 10.549], [3.277, 1.061, 12.454], [7.494, 6.829, 12.883], [1.027, 1.058, 5.939], [5.748, 2.886, 9.29], [3.034, 5.487, 8.125], [5.004, 1.679, 10.073], [7.544, 6.204, 6.848], [9.191, 6.859, 10.78], [8.376, 9.32, 8.088], [8.367, 3.569, 10.879], [9.683, 0.956, 11.579], [3.107, 3.1, 7.234], [0.102, 6.146, 7.07], [7.594, 2.522, 5.675], [7.888, 10.376, 5.808], [9.72, 0.13, 10.124], [9.104, 5.886, 6.541], [1.35, 9.315, 8.27], [4.0, 10.061, 12.62], [1.929, 0.957, 10.082], [0.496, 5.206, 11.014], [2.081, 4.222, 7.769], [1.308, 1.248, 7.545], [0.946, 4.78, 6.762], [2.177, 1.953, 5.161], [5.642, 2.137, 15.31], [8.712, 1.345, 7.868], [5.977, 0.718, 10.994], [7.343, 9.203, 6.808], [6.665, 4.953, 6.268], [2.887, 8.986, 12.734], [1.139, 9.95, 5.681], [6.208, 1.418, 12.487], [3.98, 5.537, 9.419], [8.544, 0.18, 8.992], [5.803, 9.532, 7.2], [6.145, 2.661, 7.739], [0.892, 7.412, 6.42], [7.179, 6.339, 8.427], [9.543, 2.504, 11.111], [1.497, 3.702, 9.192], [2.005, 1.48, 11.583], [2.012, 0.276, 8.656], [4.918, 3.121, 5.423], [3.001, 5.375, 10.73], [10.025, 1.533, 5.579], [2.005, 3.107, 11.72], [8.159, 7.714, 11.685], [4.857, 4.207, 9.35], [3.613, 2.255, 5.934], [4.806, 6.924, 9.408], [9.135, 8.772, 12.328], [2.099, 9.615, 22.99], [9.105, 7.944, 24.12], [0.366, 5.507, 22.512], [2.024, 4.344, 18.752], [9.109, 2.568, 21.878], [5.629, 2.61, 17.327], [9.115, 4.518, 23.017], [2.295, 2.57, 17.805], [5.642, 7.78, 20.268], [7.356, 6.699, 24.248], [3.825, 3.581, 21.511], [7.51, 0.976, 21.703], [5.603, 1.552, 23.694], [0.53, 8.911, 20.729], [5.628, 1.584, 20.13], [0.34, 5.939, 16.505], [0.69, 0.817, 12.256], [4.049, 4.034, 17.064], [3.846, 0.216, 23.527], [7.347, 0.216, 23.539], [5.603, 7.952, 24.114], [2.234, 1.75, 19.977], [3.89, 6.187, 20.598], [1.538, 6.283, 13.993], [0.721, 1.285, 17.954], [3.858, 9.138, 24.83], [9.525, 7.332, 18.546], [9.106, 1.548, 23.71], [0.644, 0.281, 19.697], [8.921, 9.708, 14.193], [3.984, 0.329, 19.829], [3.866, 5.511, 22.51], [3.972, 8.836, 20.813], [2.105, 1.552, 23.692], [7.399, 5.983, 20.443], [2.094, 7.045, 22.313], [7.6, 4.144, 19.384], [3.824, 1.041, 21.747], [7.168, 3.929, 17.313], [2.378, 6.915, 18.587], [2.075, 2.624, 21.898], [5.616, 4.524, 23.007], [9.222, 10.12, 19.403], [0.345, 0.214, 23.537], [5.596, 7.044, 22.308], [3.855, 6.697, 24.251], [8.685, 0.662, 12.754], [0.351, 9.134, 24.839], [10.023, 0.36, 15.184], [7.309, 0.37, 19.656], [7.345, 9.137, 24.839], [0.438, 6.296, 20.555], [2.115, 4.522, 23.009], [0.356, 6.693, 24.257], [7.316, 3.602, 21.496], [7.371, 5.508, 22.51], [0.339, 3.598, 21.464], [5.266, 6.883, 18.42], [3.943, 1.326, 17.884], [5.605, 9.617, 22.978], [3.995, 5.286, 18.731], [7.372, 8.779, 20.54], [0.482, 5.775, 18.543], [9.253, 8.024, 20.345], [5.535, 2.601, 21.917], [2.102, 7.947, 24.119], [1.869, 2.697, 15.917], [5.555, 9.662, 19.092], [0.268, 1.067, 21.636], [9.108, 7.041, 22.312], [9.099, 9.611, 22.993], [2.24, 7.858, 20.37], [1.928, 8.391, 15.889], [1.142, 7.664, 11.919], [8.191, 6.282, 16.51], [3.334, 4.351, 14.46], [2.323, 9.705, 19.136], [8.58, 2.339, 19.796], [8.03, 4.312, 12.278], [1.899, 0.332, 15.024], [6.977, 1.188, 17.819], [5.508, 4.032, 19.231], [4.081, 8.733, 17.017], [5.082, 9.911, 11.415], [7.15, 10.212, 14.894], [6.046, 0.874, 14.19], [5.644, 4.996, 13.5], [9.363, 4.631, 18.512], [0.842, 7.166, 15.329], [9.201, 2.152, 16.788]]}, "structure_after_r2SCAN": {"cell_angstrom": [10.5, 10.5, 30.0], "elements": "Si O Si O O O O Si Si Si O Si Si O O O O O Si O O O Si Si O O Si O O Si Si O Si O O O O O Si O O Si O O O O O Si Si O O O O Si Si O O O O O O Si Si O O O O Si O Si O O O Hf Hf O Hf Hf O Hf Hf O O O O O O O O O Hf Hf Hf O O O O O O O Hf Hf Hf Hf O O O O Hf O O O Hf O O Hf O O O O O Hf O O O O O Hf O O O O Hf O Hf Hf Hf Hf O O O O O Hf O Ba Ba Ba O O O Ba O O Ba O O Ge O O Ge Ba", "tags": "111110010000110110011101010101100001001110000101001011000001110010111011222111211211211111222111121211121212111112122212112122121112111112111221111111111111111111", "positions_angstrom": [[6.423, 6.804, 9.807], [10.254, 8.139, 14.828], [1.775, 4.316, 10.675], [4.794, 10.376, 14.09], [7.198, 0.329, 9.926], [4.228, 0.771, 6.108], [3.615, 0.023, 8.463], [9.883, 5.734, 9.95], [8.544, 1.323, 6.224], [1.654, 8.799, 6.728], [7.317, 7.693, 6.205], [6.32, 3.353, 6.26], [6.901, 5.407, 12.499], [7.098, 2.984, 10.184], [10.498, 6.438, 8.649], [6.447, 5.642, 10.919], [8.953, 4.505, 9.608], [3.289, 8.769, 6.559], [4.272, 9.977, 7.078], [7.052, 8.101, 10.56], [3.329, 1.136, 12.44], [7.615, 6.857, 12.876], [1.027, 1.058, 5.939], [5.775, 2.908, 9.294], [3.034, 5.487, 8.125], [5.016, 1.7, 10.043], [7.544, 6.204, 6.848], [9.216, 6.91, 10.739], [8.376, 9.32, 8.088], [8.416, 3.573, 10.842], [9.715, 0.968, 11.555], [3.107, 3.1, 7.234], [0.102, 6.146, 7.07], [7.594, 2.522, 5.675], [7.888, 10.376, 5.808], [9.723, 0.126, 10.106], [9.104, 5.886, 6.541], [1.35, 9.315, 8.27], [4.042, 10.143, 12.648], [1.954, 0.941, 10.088], [0.516, 5.249, 11.017], [2.081, 4.222, 7.769], [1.308, 1.248, 7.545], [0.946, 4.78, 6.762], [2.177, 1.953, 5.161], [6.271, 2.147, 15.163], [8.712, 1.345, 7.868], [5.976, 0.705, 10.946], [7.343, 9.203, 6.808], [6.665, 4.953, 6.268], [2.901, 9.101, 12.794], [1.139, 9.95, 5.681], [6.308, 1.396, 12.391], [4.002, 5.547, 9.409], [8.544, 0.18, 8.992], [5.803, 9.532, 7.2], [6.145, 2.661, 7.739], [0.892, 7.412, 6.42], [7.179, 6.339, 8.427], [9.59, 2.5, 11.039], [1.504, 3.718, 9.194], [2.029, 1.489, 11.596], [2.012, 0.276, 8.656], [4.918, 3.121, 5.423], [3.032, 5.365, 10.717], [10.025, 1.533, 5.579], [1.985, 3.115, 11.704], [8.226, 7.77, 11.679], [4.907, 4.242, 9.32], [3.613, 2.255, 5.934], [4.833, 6.93, 9.422], [9.231, 8.823, 12.281], [2.887, 9.685, 22.711], [9.893, 8.013, 23.841], [1.154, 5.577, 22.232], [2.7, 4.4, 18.51], [9.903, 2.643, 21.615], [6.362, 2.628, 17.159], [9.902, 4.587, 22.738], [3.054, 2.621, 17.599], [6.448, 7.82, 19.98], [8.144, 6.768, 23.969], [4.61, 3.648, 21.24], [8.256, 1.066, 21.421], [6.391, 1.621, 23.415], [1.368, 9.009, 20.519], [6.408, 1.682, 19.783], [0.883, 5.941, 16.251], [0.712, 0.798, 12.226], [4.683, 3.992, 16.871], [4.634, 0.286, 23.248], [8.135, 0.285, 23.259], [6.39, 8.022, 23.834], [3.011, 1.815, 19.694], [4.664, 6.253, 20.307], [1.729, 6.367, 13.624], [1.467, 1.257, 17.689], [4.646, 9.208, 24.551], [10.337, 7.489, 18.329], [9.894, 1.617, 23.431], [1.442, 0.336, 19.458], [9.157, 9.775, 14.167], [4.788, 0.359, 19.547], [4.654, 5.58, 22.231], [4.776, 8.89, 20.527], [2.892, 1.621, 23.413], [8.075, 6.059, 20.161], [2.882, 7.114, 22.034], [8.301, 4.198, 19.167], [4.636, 1.108, 21.458], [7.86, 4.026, 17.093], [3.136, 6.96, 18.298], [2.862, 2.702, 21.635], [6.404, 4.594, 22.728], [10.019, 10.184, 19.222], [1.133, 0.283, 23.258], [6.384, 7.114, 22.028], [4.643, 6.766, 23.972], [8.716, 0.7, 12.733], [1.139, 9.203, 24.559], [10.185, 0.553, 15.067], [8.104, 0.447, 19.369], [8.133, 9.206, 24.56], [1.227, 6.397, 20.287], [2.903, 4.591, 22.73], [1.144, 6.762, 23.978], [8.105, 3.676, 21.238], [8.158, 5.578, 22.231], [1.129, 3.679, 21.188], [6.037, 6.922, 18.095], [4.683, 1.327, 17.614], [6.392, 9.686, 22.699], [4.71, 5.354, 18.455], [8.152, 8.845, 20.281], [1.215, 5.867, 18.298], [10.068, 8.169, 20.139], [6.319, 2.658, 21.638], [2.89, 8.017, 23.84], [2.362, 2.753, 15.771], [6.36, 9.709, 18.793], [1.06, 1.16, 21.371], [9.896, 7.11, 22.033], [9.887, 9.681, 22.714], [3.041, 7.917, 20.096], [2.552, 8.231, 15.688], [1.236, 7.837, 11.695], [8.704, 6.54, 16.62], [3.497, 4.479, 14.361], [3.118, 9.748, 18.848], [9.364, 2.415, 19.524], [8.145, 4.34, 12.233], [2.07, 0.213, 15.217], [7.809, 1.271, 17.534], [6.212, 4.112, 18.989], [4.776, 8.795, 16.708], [5.064, 9.925, 11.389], [7.269, 9.961, 14.732], [6.331, 0.819, 14.09], [5.788, 5.013, 13.499], [10.035, 4.802, 18.348], [1.3, 7.207, 15.086], [10.015, 2.572, 16.588]]}, "run_times": ["melt and quench of 2 cells with the learned potential PET-MAD, 64 runs (162 atoms): 2,371 to 5,927 s each on 4 vCPUs (AMD EPYC, Intel Xeon).", "r²SCAN relaxation, 126 runs (162 atoms): 121 to 983 s each on 16 vCPUs (AMD EPYC, Intel Xeon).", "HSE06 single point, 4 runs (162 atoms): 377 to 1,024 s each on 16 vCPUs (AMD EPYC, Intel Xeon).", "r²SCAN relaxation (162 atoms): 635 s on 16 vCPUs (AMD EPYC)."]}